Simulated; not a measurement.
{"material": "amorphous Sc₀.₇Ga₀.₃O₁.₅ on 4H-SiC", "family": "amorphous insulators on GaN and silicon carbide", "design": {"channel": "4H-SiC", "host": "Sc", "guest": "Ga", "share": 0.3, "nitrogen": 0}, "what": "one periodic stack of amorphous Sc₀.₇Ga₀.₃O₁.₅ and 4H-SiC(0001), with two interfaces", "formula": "Ga12Sc28C120H24O72Si120", "method": "Quenched from the melt with the learned potential PET-MAD, and partly relaxed in r²SCAN with the channel's inner planes held. The barriers use this stack's line-up, HSE06 edges for the channel, and dielectric-dependent PBE0 edges for the vibrating glass. The channel is two mirrored halves, whose backs are capped with hydrogen and face each other across a gap.", "check_against_measurements": {"summary": "Barriers for holes were compared with 18 photoemission values from three groups, mostly of simple oxides on GaN. A change of insulator within one group's values was 0.63 eV off, against 1.03 eV for predicting no change, but among the metal oxides alone it was hardly better than predicting no change. Barriers for electrons failed the same check (1.6 eV off, no better than no change), and oxynitrides, the interface's own dipole and the other properties are unchecked.", "properties": {"barrier for holes": {"bar": "missed, with an error in a change of 0.63 eV, where 0.5 was allowed and predicting no change gives 1.03", "least_change_taken_as_resolved": "0.65 eV"}}, "failed": {"barrier for electrons": "an error in a change of 1.63 eV, against a bar of 0.50 and 1.60 for predicting no change"}}, "known_limit": "Against 12 measured cases on GaN and SiC, ten of this method's conduction edges were within about 0.8 eV, as often high as low. MgO's was about 3 eV too low, and that of an oxide of Al and Ti 1.5 eV too high. So a change in the barrier for electrons between insulators was no better than predicting none.", "caveats": ["By our own rule, a cell is partly crystallised if its cations' strongest Bragg peak is over half a perfect crystal's. Glassy ones have 0.15 to 0.4 of it, and some lie between.", "The hybrid's gaps of these glasses can miss those of real films by about 2 eV either way. Silica's is 9.9 eV against a measured 8.9 (Afanas'ev and Stesmans, 2000), and MgO's barriers on GaN are 2.3 eV for holes and 0.1 for electrons, against a measured 1.2 and 2.8 (Supardan and colleagues, 2019)."], "quench_ps": 13.8, "partly_crystallised": false, "strongest_bragg_peak_of_the_cations": 0.233, "barriers_ev": {"electrons": 0.172, "holes": 2.402}, "r2scan_gap_at_one_k_point_ev": 2.559, "largest_force_left_ev_angstrom": 0.158, "structure_from_learned_potential": {"lattice_angstrom": [[9.228, 5.328, 0.0], [-9.228, 5.328, 0.0], [0.0, 0.0, 43.562]], "sites_fractional": [["Si", 0.9969, 0.4966, 0.6287], ["Si", 0.1652, 0.8287, 0.6295], ["Si", 0.001, 0.9979, 0.6299], ["Si", 0.165, 0.3309, 0.6296], ["Si", 0.3339, 0.664, 0.6285], ["Si", 0.3308, 0.1635, 0.6296], ["Si", 0.4989, 0.4979, 0.6305], ["Si", 0.6654, 0.8311, 0.6289], ["Si", 0.4984, 0.9974, 0.6281], ["Si", 0.664, 0.332, 0.6297], ["Si", 0.8306, 0.6633, 0.63], ["Si", 0.8313, 0.1639, 0.6297], ["C", 0.1653, 0.6638, 0.6146], ["C", 0.331, 0.9971, 0.6152], ["C", 0.1658, 0.164, 0.6148], ["C", 0.3333, 0.4972, 0.6149], ["C", 0.5003, 0.8322, 0.6142], ["C", 0.4974, 0.3309, 0.6153], ["C", 0.6654, 0.6646, 0.6154], ["C", 0.8333, 0.9977, 0.6152], ["C", 0.665, 0.1656, 0.6149], ["C", 0.8307, 0.498, 0.6149], ["C", 0.9985, 0.8297, 0.6155], ["C", 0.9976, 0.3305, 0.615], ["Si", 0.1662, 0.6662, 0.5714], ["Si", 0.3327, 0.9995, 0.5714], ["Si", 0.1666, 0.1663, 0.5716], ["Si", 0.3335, 0.4992, 0.5716], ["Si", 0.5003, 0.8332, 0.5711], ["Si", 0.4992, 0.3329, 0.5717], ["Si", 0.6664, 0.6663, 0.5717], ["Si", 0.8335, 0.9997, 0.5717], ["Si", 0.6665, 0.1668, 0.5715], ["Si", 0.8327, 0.4998, 0.5715], ["Si", 0.9996, 0.8325, 0.5717], ["Si", 0.9995, 0.3327, 0.5716], ["C", 0.1667, 0.5, 0.557], ["C", 0.3333, 0.8333, 0.557], ["C", 0.1667, 1.0, 0.557], ["C", 0.3333, 0.3333, 0.557], ["C", 0.5, 0.6667, 0.557], ["C", 0.5, 0.1667, 0.557], ["C", 0.6667, 0.5, 0.557], ["C", 0.8333, 0.8333, 0.557], ["C", 0.6667, 1.0, 0.557], ["C", 0.8333, 0.3333, 0.557], ["C", 0.0, 0.6667, 0.557], ["C", 0.0, 0.1667, 0.557], ["Si", 0.1667, 0.5, 0.5135], ["Si", 0.3333, 0.8333, 0.5135], ["Si", 0.1667, 1.0, 0.5135], ["Si", 0.3333, 0.3333, 0.5135], ["Si", 0.5, 0.6667, 0.5135], ["Si", 0.5, 0.1667, 0.5135], ["Si", 0.6667, 0.5, 0.5135], ["Si", 0.8333, 0.8333, 0.5135], ["Si", 0.6667, 1.0, 0.5135], ["Si", 0.8333, 0.3333, 0.5135], ["Si", 0.0, 0.6667, 0.5135], ["Si", 0.0, 0.1667, 0.5135], ["C", 0.1667, 0.6667, 0.499], ["C", 0.3333, 0.0, 0.499], ["C", 0.1667, 0.1667, 0.499], ["C", 0.3333, 0.5, 0.499], ["C", 0.5, 0.8333, 0.499], ["C", 0.5, 0.3333, 0.499], ["C", 0.6667, 0.6667, 0.499], ["C", 0.8333, 0.0, 0.499], ["C", 0.6667, 0.1667, 0.499], ["C", 0.8333, 0.5, 0.499], ["C", 0.0, 0.8333, 0.499], ["C", 0.0, 0.3333, 0.499], ["Si", 0.1667, 0.6667, 0.4557], ["Si", 0.3333, 0.0, 0.4557], ["Si", 0.1667, 0.1667, 0.4557], ["Si", 0.3333, 0.5, 0.4557], ["Si", 0.5, 0.8333, 0.4557], ["Si", 0.5, 0.3333, 0.4557], ["Si", 0.6667, 0.6667, 0.4557], ["Si", 0.8333, 0.0, 0.4557], ["Si", 0.6667, 0.1667, 0.4557], ["Si", 0.8333, 0.5, 0.4557], ["Si", 0.0, 0.8333, 0.4557], ["Si", 0.0, 0.3333, 0.4557], ["C", 1.0, 0.5, 0.4414], ["C", 0.1667, 0.8333, 0.4414], ["C", 0.0, 0.0, 0.4414], ["C", 0.1667, 0.3333, 0.4414], ["C", 0.3333, 0.6667, 0.4414], ["C", 0.3333, 0.1667, 0.4414], ["C", 0.5, 0.5, 0.4414], ["C", 0.6667, 0.8333, 0.4414], ["C", 0.5, 1.0, 0.4414], ["C", 0.6667, 0.3333, 0.4414], ["C", 0.8333, 0.6667, 0.4414], ["C", 0.8333, 0.1667, 0.4414], ["Si", 1.0, 0.5, 0.3979], ["Si", 0.1667, 0.8333, 0.3979], ["Si", 0.0, 0.0, 0.3979], ["Si", 0.1667, 0.3333, 0.3979], ["Si", 0.3333, 0.6667, 0.3979], ["Si", 0.3333, 0.1667, 0.3979], ["Si", 0.5, 0.5, 0.3979], ["Si", 0.6667, 0.8333, 0.3979], ["Si", 0.5, 1.0, 0.3979], ["Si", 0.6667, 0.3333, 0.3979], ["Si", 0.8333, 0.6667, 0.3979], ["Si", 0.8333, 0.1667, 0.3979], ["C", 0.1667, 0.6667, 0.3834], ["C", 0.3333, 0.0, 0.3834], ["C", 0.1667, 0.1667, 0.3834], ["C", 0.3333, 0.5, 0.3834], ["C", 0.5, 0.8333, 0.3834], ["C", 0.5, 0.3333, 0.3834], ["C", 0.6667, 0.6667, 0.3834], ["C", 0.8333, 0.0, 0.3834], ["C", 0.6667, 0.1667, 0.3834], ["C", 0.8333, 0.5, 0.3834], ["C", 0.0, 0.8333, 0.3834], ["C", 0.0, 0.3333, 0.3834], ["H", 0.1667, 0.6667, 0.3588], ["H", 0.3333, 0.0, 0.3588], ["H", 0.1667, 0.1667, 0.3588], ["H", 0.3333, 0.5, 0.3588], ["H", 0.5, 0.8333, 0.3588], ["H", 0.5, 0.3333, 0.3588], ["H", 0.6667, 0.6667, 0.3588], ["H", 0.8333, 0.0, 0.3588], ["H", 0.6667, 0.1667, 0.3588], ["H", 0.8333, 0.5, 0.3588], ["H", 0.0, 0.8333, 0.3588], ["H", 0.0, 0.3333, 0.3588], ["Si", 0.9998, 0.5039, 0.0009], ["Si", 0.1699, 0.8352, 0.999], ["Si", 0.0006, 0.004, 0.9984], ["Si", 0.1672, 0.3364, 0.9989], ["Si", 0.334, 0.6678, 0.0], ["Si", 0.3313, 0.1686, 0.0001], ["Si", 0.5006, 0.5052, 0.0002], ["Si", 0.6644, 0.837, 0.9984], ["Si", 0.5006, 0.0038, 0.9993], ["Si", 0.6674, 0.3404, 0.9991], ["Si", 0.8359, 0.6737, 0.0001], ["Si", 0.8315, 0.172, 0.9976], ["C", 0.1682, 0.6689, 0.0143], ["C", 0.334, 0.0025, 0.0141], ["C", 0.166, 0.1696, 0.0145], ["C", 0.3339, 0.5025, 0.0143], ["C", 0.4991, 0.836, 0.014], ["C", 0.4998, 0.3371, 0.0135], ["C", 0.6669, 0.6719, 0.0142], ["C", 0.8317, 0.0035, 0.0124], ["C", 0.6665, 0.1718, 0.0134], ["C", 0.8334, 0.5042, 0.0147], ["C", 0.0039, 0.8382, 0.0135], ["C", 0.999, 0.3352, 0.0134], ["Si", 0.1671, 0.6672, 0.0578], ["Si", 0.3332, 0.0002, 0.0575], ["Si", 0.1664, 0.167, 0.0575], ["Si", 0.3334, 0.5003, 0.0577], ["Si", 0.5, 0.8338, 0.0575], ["Si", 0.5, 0.334, 0.0575], ["Si", 0.6667, 0.668, 0.0576], ["Si", 0.8329, 0.0007, 0.0568], ["Si", 0.6669, 0.1677, 0.0572], ["Si", 0.8331, 0.5005, 0.0578], ["Si", 0.0011, 0.8345, 0.0572], ["Si", 0.9994, 0.3329, 0.0573], ["C", 0.1667, 0.5, 0.0721], ["C", 0.3333, 0.8333, 0.0721], ["C", 0.1667, 1.0, 0.0721], ["C", 0.3333, 0.3333, 0.0721], ["C", 0.5, 0.6667, 0.0721], ["C", 0.5, 0.1667, 0.0721], ["C", 0.6667, 0.5, 0.0721], ["C", 0.8333, 0.8333, 0.0721], ["C", 0.6667, 1.0, 0.0721], ["C", 0.8333, 0.3333, 0.0721], ["C", 0.0, 0.6667, 0.0721], ["C", 0.0, 0.1667, 0.0721], ["Si", 0.1667, 0.5, 0.1156], ["Si", 0.3333, 0.8333, 0.1156], ["Si", 0.1667, 1.0, 0.1156], ["Si", 0.3333, 0.3333, 0.1156], ["Si", 0.5, 0.6667, 0.1156], ["Si", 0.5, 0.1667, 0.1156], ["Si", 0.6667, 0.5, 0.1156], ["Si", 0.8333, 0.8333, 0.1156], ["Si", 0.6667, 1.0, 0.1156], ["Si", 0.8333, 0.3333, 0.1156], ["Si", 0.0, 0.6667, 0.1156], ["Si", 0.0, 0.1667, 0.1156], ["C", 0.1667, 0.6667, 0.1301], ["C", 0.3333, 0.0, 0.1301], ["C", 0.1667, 0.1667, 0.1301], ["C", 0.3333, 0.5, 0.1301], ["C", 0.5, 0.8333, 0.1301], ["C", 0.5, 0.3333, 0.1301], ["C", 0.6667, 0.6667, 0.1301], ["C", 0.8333, 0.0, 0.1301], ["C", 0.6667, 0.1667, 0.1301], ["C", 0.8333, 0.5, 0.1301], ["C", 0.0, 0.8333, 0.1301], ["C", 0.0, 0.3333, 0.1301], ["Si", 0.1667, 0.6667, 0.1734], ["Si", 0.3333, 0.0, 0.1734], ["Si", 0.1667, 0.1667, 0.1734], ["Si", 0.3333, 0.5, 0.1734], ["Si", 0.5, 0.8333, 0.1734], ["Si", 0.5, 0.3333, 0.1734], ["Si", 0.6667, 0.6667, 0.1734], ["Si", 0.8333, 0.0, 0.1734], ["Si", 0.6667, 0.1667, 0.1734], ["Si", 0.8333, 0.5, 0.1734], ["Si", 0.0, 0.8333, 0.1734], ["Si", 0.0, 0.3333, 0.1734], ["C", 1.0, 0.5, 0.1877], ["C", 0.1667, 0.8333, 0.1877], ["C", 0.0, 0.0, 0.1877], ["C", 0.1667, 0.3333, 0.1877], ["C", 0.3333, 0.6667, 0.1877], ["C", 0.3333, 0.1667, 0.1877], ["C", 0.5, 0.5, 0.1877], ["C", 0.6667, 0.8333, 0.1877], ["C", 0.5, 1.0, 0.1877], ["C", 0.6667, 0.3333, 0.1877], ["C", 0.8333, 0.6667, 0.1877], ["C", 0.8333, 0.1667, 0.1877], ["Si", 1.0, 0.5, 0.2312], ["Si", 0.1667, 0.8333, 0.2312], ["Si", 0.0, 0.0, 0.2312], ["Si", 0.1667, 0.3333, 0.2312], ["Si", 0.3333, 0.6667, 0.2312], ["Si", 0.3333, 0.1667, 0.2312], ["Si", 0.5, 0.5, 0.2312], ["Si", 0.6667, 0.8333, 0.2312], ["Si", 0.5, 1.0, 0.2312], ["Si", 0.6667, 0.3333, 0.2312], ["Si", 0.8333, 0.6667, 0.2312], ["Si", 0.8333, 0.1667, 0.2312], ["C", 0.1667, 0.6667, 0.2457], ["C", 0.3333, 0.0, 0.2457], ["C", 0.1667, 0.1667, 0.2457], ["C", 0.3333, 0.5, 0.2457], ["C", 0.5, 0.8333, 0.2457], ["C", 0.5, 0.3333, 0.2457], ["C", 0.6667, 0.6667, 0.2457], ["C", 0.8333, 0.0, 0.2457], ["C", 0.6667, 0.1667, 0.2457], ["C", 0.8333, 0.5, 0.2457], ["C", 0.0, 0.8333, 0.2457], ["C", 0.0, 0.3333, 0.2457], ["H", 0.1667, 0.6667, 0.2702], ["H", 0.3333, 0.0, 0.2702], ["H", 0.1667, 0.1667, 0.2702], ["H", 0.3333, 0.5, 0.2702], ["H", 0.5, 0.8333, 0.2702], ["H", 0.5, 0.3333, 0.2702], ["H", 0.6667, 0.6667, 0.2702], ["H", 0.8333, 0.0, 0.2702], ["H", 0.6667, 0.1667, 0.2702], ["H", 0.8333, 0.5, 0.2702], ["H", 0.0, 0.8333, 0.2702], ["H", 0.0, 0.3333, 0.2702], ["Ga", 0.6576, 0.1676, 0.7444], ["O", 0.6341, 0.9824, 0.7269], ["O", 0.9653, 0.7353, 0.8394], ["O", 0.1684, 0.8265, 0.6678], ["O", 0.3253, 0.3271, 0.7211], ["Ga", 0.6631, 0.998, 0.6847], ["Sc", 0.3339, 0.0089, 0.9355], ["O", 0.1881, 0.8288, 0.961], ["O", 0.7586, 0.9423, 0.8996], ["O", 0.2982, 0.3054, 0.8363], ["O", 0.5113, 0.3096, 0.8797], ["O", 0.7196, 0.8467, 0.7874], ["Sc", 0.6164, 0.2013, 0.8704], ["O", 0.9395, 0.1524, 0.8385], ["O", 0.1522, 0.4966, 0.7283], ["Sc", 0.1501, 0.172, 0.9369], ["Sc", 0.7291, 0.0066, 0.816], ["O", 0.4899, 0.6733, 0.7296], ["O", 0.7775, 0.4387, 0.853], ["O", 0.4973, 0.0341, 0.9023], ["O", 0.6451, 0.8366, 0.9601], ["O", 0.4713, 0.469, 0.7803], ["Sc", 0.8454, 0.3749, 0.933], ["Sc", 0.8392, 0.9737, 0.7516], ["O", 0.3038, 0.0895, 0.7917], ["Sc", 0.1388, 0.1799, 0.6973], ["O", 0.9857, 0.1533, 0.7264], ["O", 0.3355, 0.5767, 0.8274], ["O", 0.7853, 0.5087, 0.9095], ["O", 0.3342, 0.6641, 0.6654], ["O", 0.6143, 0.2678, 0.777], ["Ga", 0.662, 0.4973, 0.8766], ["Sc", 0.7938, 0.7299, 0.8142], ["Sc", 0.8293, 0.4733, 0.6973], ["O", 0.4984, 0.1538, 0.7204], ["Sc", 0.114, 0.172, 0.8118], ["O", 0.6627, 0.3417, 0.6674], ["Sc", 0.986, 0.8248, 0.6965], ["O", 0.7814, 0.2209, 0.8984], ["O", 0.335, 0.6585, 0.9615], ["Ga", 0.6858, 0.5426, 0.941], ["O", 0.3065, 0.667, 0.7754], ["Ga", 0.1668, 0.9947, 0.7614], ["O", 0.1728, 0.3379, 0.9619], ["O", 0.0232, 0.4512, 0.8404], ["Ga", 0.4364, 0.4789, 0.8218], ["O", 0.8339, 0.68, 0.9631], ["O", 0.7707, 0.5509, 0.7909], ["Ga", 0.4834, 0.1048, 0.8039], ["Ga", 0.6196, 0.4452, 0.7649], ["Ga", 0.3921, 0.7684, 0.813], ["O", 0.5025, 0.0063, 0.9615], ["Sc", 0.1631, 0.8911, 0.8231], ["O", 0.7897, 0.8713, 0.8447], ["Sc", 0.9797, 0.3121, 0.7492], ["O", 0.0191, 0.0162, 0.7789], ["O", 0.6102, 0.5887, 0.8439], ["O", 0.0027, 0.5118, 0.963], ["O", 0.3325, 0.1587, 0.668], ["O", 0.8169, 0.1809, 0.9595], ["Ga", 0.4575, 0.8185, 0.7465], ["O", 0.4486, 0.7466, 0.9042], ["Sc", 0.6364, 0.6709, 0.7005], ["Sc", 0.1684, 0.6487, 0.9345], ["Sc", 0.0215, 0.6161, 0.8665], ["O", 0.659, 0.8324, 0.6674], ["Sc", 0.9457, 0.0108, 0.8729], ["O", 0.0026, 0.6538, 0.717], ["Sc", 0.1162, 0.66, 0.7555], ["O", 0.5353, 0.8642, 0.8438], ["O", 0.1876, 0.7728, 0.8978], ["O", 0.4903, 0.9398, 0.7854], ["Sc", 0.1761, 0.6283, 0.6921], ["O", 0.6692, 0.1723, 0.8268], ["O", 0.5112, 0.5199, 0.9616], ["O", 0.9988, 0.4807, 0.7821], ["O", 0.1593, 0.3218, 0.6663], ["O", 0.1663, 0.9971, 0.7194], ["O", 0.6765, 0.3628, 0.9611], ["O", 0.0671, 0.2027, 0.8959], ["Sc", 0.4862, 0.3227, 0.6968], ["O", 0.0119, 0.9952, 0.6675], ["Sc", 0.3069, 0.1677, 0.8673], ["O", 0.8279, 0.6626, 0.6684], ["Sc", 0.3777, 0.8584, 0.8754], ["O", 0.499, 0.9926, 0.6664], ["O", 0.8171, 0.1509, 0.667], ["Sc", 0.6199, 0.7687, 0.8753], ["O", 0.8016, 0.1406, 0.7734], ["O", 0.304, 0.8112, 0.7236], ["O", 0.6103, 0.6136, 0.9076], ["O", 0.5122, 0.5009, 0.6683], ["O", 0.6512, 0.488, 0.7228], ["Ga", 0.4995, 0.6714, 0.9386], ["Sc", 0.8114, 0.395, 0.8103], ["O", 0.1124, 0.0301, 0.8449], ["Sc", 0.6678, 0.0203, 0.9295], ["O", 0.2341, 0.7556, 0.837], ["Sc", 0.3412, 0.9875, 0.6974], ["O", 0.0331, 0.4834, 0.9035], ["O", 0.1136, 0.8153, 0.7789], ["O", 0.324, 0.1604, 0.9624], ["O", 0.2286, 0.0736, 0.9071], ["O", 0.1549, 0.3463, 0.7827], ["O", 0.8172, 0.3245, 0.7265], ["Ga", 0.1507, 0.4875, 0.8079], ["O", 0.0052, 0.0139, 0.9613], ["Sc", 0.9787, 0.3059, 0.8762], ["Sc", 0.3264, 0.4797, 0.748], ["O", 0.8227, 0.8207, 0.7206], ["O", 0.9921, 0.4993, 0.6664], ["O", 0.3921, 0.0485, 0.8455]]}, "structure_after_r2scan": {"lattice_angstrom": [[9.228, 5.328, 0.0], [-9.228, 5.328, 0.0], [0.0, 0.0, 43.562]], "sites_fractional": [["Si", 0.9973, 0.496, 0.6285], ["Si", 0.1653, 0.8283, 0.6293], ["Si", 0.0009, 0.9975, 0.6298], ["Si", 0.1651, 0.3309, 0.6296], ["Si", 0.3339, 0.6639, 0.6287], ["Si", 0.3304, 0.1635, 0.6293], ["Si", 0.4991, 0.4987, 0.6303], ["Si", 0.6655, 0.831, 0.6291], ["Si", 0.499, 0.9972, 0.6282], ["Si", 0.6643, 0.3315, 0.6296], ["Si", 0.8308, 0.6627, 0.63], ["Si", 0.8314, 0.1639, 0.6297], ["C", 0.1655, 0.6634, 0.6147], ["C", 0.3316, 0.9969, 0.6153], ["C", 0.1655, 0.164, 0.6148], ["C", 0.3333, 0.4974, 0.615], ["C", 0.5004, 0.8319, 0.6144], ["C", 0.4976, 0.3311, 0.6154], ["C", 0.6659, 0.665, 0.6156], ["C", 0.8334, 0.9975, 0.6154], ["C", 0.6652, 0.1654, 0.615], ["C", 0.831, 0.4977, 0.615], ["C", 0.9985, 0.8294, 0.6156], ["C", 0.9977, 0.3302, 0.6151], ["Si", 0.1663, 0.666, 0.5713], ["Si", 0.3329, 0.9994, 0.5714], ["Si", 0.1665, 0.1662, 0.5715], ["Si", 0.3334, 0.4993, 0.5716], ["Si", 0.5002, 0.833, 0.5712], ["Si", 0.4992, 0.333, 0.5717], ["Si", 0.6665, 0.6664, 0.5717], ["Si", 0.8335, 0.9996, 0.5717], ["Si", 0.6665, 0.1667, 0.5715], ["Si", 0.8328, 0.4997, 0.5715], ["Si", 0.9996, 0.8324, 0.5717], ["Si", 0.9994, 0.3325, 0.5716], ["C", 0.1667, 0.5, 0.557], ["C", 0.3333, 0.8333, 0.557], ["C", 0.1667, 1.0, 0.557], ["C", 0.3333, 0.3333, 0.557], ["C", 0.5, 0.6667, 0.557], ["C", 0.5, 0.1667, 0.557], ["C", 0.6667, 0.5, 0.557], ["C", 0.8333, 0.8333, 0.557], ["C", 0.6667, 1.0, 0.557], ["C", 0.8333, 0.3333, 0.557], ["C", 0.0, 0.6667, 0.557], ["C", 0.0, 0.1667, 0.557], ["Si", 0.1667, 0.5, 0.5135], ["Si", 0.3333, 0.8333, 0.5135], ["Si", 0.1667, 1.0, 0.5135], ["Si", 0.3333, 0.3333, 0.5135], ["Si", 0.5, 0.6667, 0.5135], ["Si", 0.5, 0.1667, 0.5135], ["Si", 0.6667, 0.5, 0.5135], ["Si", 0.8333, 0.8333, 0.5135], ["Si", 0.6667, 1.0, 0.5135], ["Si", 0.8333, 0.3333, 0.5135], ["Si", 0.0, 0.6667, 0.5135], ["Si", 0.0, 0.1667, 0.5135], ["C", 0.1667, 0.6667, 0.499], ["C", 0.3333, 0.0, 0.499], ["C", 0.1667, 0.1667, 0.499], ["C", 0.3333, 0.5, 0.499], ["C", 0.5, 0.8333, 0.499], ["C", 0.5, 0.3333, 0.499], ["C", 0.6667, 0.6667, 0.499], ["C", 0.8333, 0.0, 0.499], ["C", 0.6667, 0.1667, 0.499], ["C", 0.8333, 0.5, 0.499], ["C", 0.0, 0.8333, 0.499], ["C", 0.0, 0.3333, 0.499], ["Si", 0.1667, 0.6667, 0.4557], ["Si", 0.3333, 0.0, 0.4557], ["Si", 0.1667, 0.1667, 0.4557], ["Si", 0.3333, 0.5, 0.4557], ["Si", 0.5, 0.8333, 0.4557], ["Si", 0.5, 0.3333, 0.4557], ["Si", 0.6667, 0.6667, 0.4557], ["Si", 0.8333, 0.0, 0.4557], ["Si", 0.6667, 0.1667, 0.4557], ["Si", 0.8333, 0.5, 0.4557], ["Si", 0.0, 0.8333, 0.4557], ["Si", 0.0, 0.3333, 0.4557], ["C", 1.0, 0.5, 0.4414], ["C", 0.1667, 0.8333, 0.4414], ["C", 0.0, 0.0, 0.4414], ["C", 0.1667, 0.3333, 0.4414], ["C", 0.3333, 0.6667, 0.4414], ["C", 0.3333, 0.1667, 0.4414], ["C", 0.5, 0.5, 0.4414], ["C", 0.6667, 0.8333, 0.4414], ["C", 0.5, 1.0, 0.4414], ["C", 0.6667, 0.3333, 0.4414], ["C", 0.8333, 0.6667, 0.4414], ["C", 0.8333, 0.1667, 0.4414], ["Si", 1.0, 0.5, 0.3979], ["Si", 0.1667, 0.8333, 0.3979], ["Si", 0.0, 0.0, 0.3979], ["Si", 0.1667, 0.3333, 0.3979], ["Si", 0.3333, 0.6667, 0.3979], ["Si", 0.3333, 0.1667, 0.3979], ["Si", 0.5, 0.5, 0.3979], ["Si", 0.6667, 0.8333, 0.3979], ["Si", 0.5, 1.0, 0.3979], ["Si", 0.6667, 0.3333, 0.3979], ["Si", 0.8333, 0.6667, 0.3979], ["Si", 0.8333, 0.1667, 0.3979], ["C", 0.1667, 0.6667, 0.3834], ["C", 0.3333, 0.0, 0.3834], ["C", 0.1667, 0.1667, 0.3834], ["C", 0.3333, 0.5, 0.3834], ["C", 0.5, 0.8333, 0.3834], ["C", 0.5, 0.3333, 0.3834], ["C", 0.6667, 0.6667, 0.3834], ["C", 0.8333, 0.0, 0.3834], ["C", 0.6667, 0.1667, 0.3834], ["C", 0.8333, 0.5, 0.3834], ["C", 0.0, 0.8333, 0.3834], ["C", 0.0, 0.3333, 0.3834], ["H", 0.1667, 0.6667, 0.3588], ["H", 0.3333, 0.0, 0.3588], ["H", 0.1667, 0.1667, 0.3588], ["H", 0.3333, 0.5, 0.3588], ["H", 0.5, 0.8333, 0.3588], ["H", 0.5, 0.3333, 0.3588], ["H", 0.6667, 0.6667, 0.3588], ["H", 0.8333, 0.0, 0.3588], ["H", 0.6667, 0.1667, 0.3588], ["H", 0.8333, 0.5, 0.3588], ["H", 0.0, 0.8333, 0.3588], ["H", 0.0, 0.3333, 0.3588], ["Si", 1.0, 0.5022, 0.0014], ["Si", 0.1701, 0.8336, 0.9991], ["Si", 0.0012, 0.0026, 0.9985], ["Si", 0.1684, 0.3351, 0.9992], ["Si", 0.3347, 0.6662, 0.0005], ["Si", 0.3326, 0.1671, 0.0003], ["Si", 0.5014, 0.5034, 0.0007], ["Si", 0.6649, 0.835, 0.999], ["Si", 0.502, 0.0026, 0.9997], ["Si", 0.6683, 0.3388, 0.9996], ["Si", 0.836, 0.672, 0.0002], ["Si", 0.8322, 0.1704, 0.9983], ["C", 0.1685, 0.6676, 0.0143], ["C", 0.3346, 0.001, 0.0141], ["C", 0.167, 0.1683, 0.0145], ["C", 0.3346, 0.5011, 0.0145], ["C", 0.4998, 0.8348, 0.0142], ["C", 0.5003, 0.3355, 0.0137], ["C", 0.6676, 0.6704, 0.0144], ["C", 0.8325, 0.0022, 0.0125], ["C", 0.6673, 0.1706, 0.0138], ["C", 0.8341, 0.5033, 0.0149], ["C", 0.004, 0.8368, 0.0134], ["C", 0.0001, 0.3342, 0.0136], ["Si", 0.1671, 0.667, 0.0578], ["Si", 0.3332, 0.9998, 0.0575], ["Si", 0.1665, 0.1667, 0.0575], ["Si", 0.3335, 0.4999, 0.0578], ["Si", 0.4999, 0.8335, 0.0576], ["Si", 0.5, 0.3336, 0.0576], ["Si", 0.6668, 0.6677, 0.0577], ["Si", 0.833, 0.0003, 0.0569], ["Si", 0.6669, 0.1675, 0.0574], ["Si", 0.8332, 0.5003, 0.0579], ["Si", 0.0011, 0.8342, 0.0572], ["Si", 0.9996, 0.3327, 0.0573], ["C", 0.1667, 0.5, 0.0721], ["C", 0.3333, 0.8333, 0.0721], ["C", 0.1667, 1.0, 0.0721], ["C", 0.3333, 0.3333, 0.0721], ["C", 0.5, 0.6667, 0.0721], ["C", 0.5, 0.1667, 0.0721], ["C", 0.6667, 0.5, 0.0721], ["C", 0.8333, 0.8333, 0.0721], ["C", 0.6667, 1.0, 0.0721], ["C", 0.8333, 0.3333, 0.0721], ["C", 0.0, 0.6667, 0.0721], ["C", 0.0, 0.1667, 0.0721], ["Si", 0.1667, 0.5, 0.1156], ["Si", 0.3333, 0.8333, 0.1156], ["Si", 0.1667, 1.0, 0.1156], ["Si", 0.3333, 0.3333, 0.1156], ["Si", 0.5, 0.6667, 0.1156], ["Si", 0.5, 0.1667, 0.1156], ["Si", 0.6667, 0.5, 0.1156], ["Si", 0.8333, 0.8333, 0.1156], ["Si", 0.6667, 1.0, 0.1156], ["Si", 0.8333, 0.3333, 0.1156], ["Si", 0.0, 0.6667, 0.1156], ["Si", 0.0, 0.1667, 0.1156], ["C", 0.1667, 0.6667, 0.1301], ["C", 0.3333, 0.0, 0.1301], ["C", 0.1667, 0.1667, 0.1301], ["C", 0.3333, 0.5, 0.1301], ["C", 0.5, 0.8333, 0.1301], ["C", 0.5, 0.3333, 0.1301], ["C", 0.6667, 0.6667, 0.1301], ["C", 0.8333, 0.0, 0.1301], ["C", 0.6667, 0.1667, 0.1301], ["C", 0.8333, 0.5, 0.1301], ["C", 0.0, 0.8333, 0.1301], ["C", 0.0, 0.3333, 0.1301], ["Si", 0.1667, 0.6667, 0.1734], ["Si", 0.3333, 0.0, 0.1734], ["Si", 0.1667, 0.1667, 0.1734], ["Si", 0.3333, 0.5, 0.1734], ["Si", 0.5, 0.8333, 0.1734], ["Si", 0.5, 0.3333, 0.1734], ["Si", 0.6667, 0.6667, 0.1734], ["Si", 0.8333, 0.0, 0.1734], ["Si", 0.6667, 0.1667, 0.1734], ["Si", 0.8333, 0.5, 0.1734], ["Si", 0.0, 0.8333, 0.1734], ["Si", 0.0, 0.3333, 0.1734], ["C", 1.0, 0.5, 0.1877], ["C", 0.1667, 0.8333, 0.1877], ["C", 0.0, 0.0, 0.1877], ["C", 0.1667, 0.3333, 0.1877], ["C", 0.3333, 0.6667, 0.1877], ["C", 0.3333, 0.1667, 0.1877], ["C", 0.5, 0.5, 0.1877], ["C", 0.6667, 0.8333, 0.1877], ["C", 0.5, 1.0, 0.1877], ["C", 0.6667, 0.3333, 0.1877], ["C", 0.8333, 0.6667, 0.1877], ["C", 0.8333, 0.1667, 0.1877], ["Si", 1.0, 0.5, 0.2312], ["Si", 0.1667, 0.8333, 0.2312], ["Si", 0.0, 0.0, 0.2312], ["Si", 0.1667, 0.3333, 0.2312], ["Si", 0.3333, 0.6667, 0.2312], ["Si", 0.3333, 0.1667, 0.2312], ["Si", 0.5, 0.5, 0.2312], ["Si", 0.6667, 0.8333, 0.2312], ["Si", 0.5, 1.0, 0.2312], ["Si", 0.6667, 0.3333, 0.2312], ["Si", 0.8333, 0.6667, 0.2312], ["Si", 0.8333, 0.1667, 0.2312], ["C", 0.1667, 0.6667, 0.2457], ["C", 0.3333, 0.0, 0.2457], ["C", 0.1667, 0.1667, 0.2457], ["C", 0.3333, 0.5, 0.2457], ["C", 0.5, 0.8333, 0.2457], ["C", 0.5, 0.3333, 0.2457], ["C", 0.6667, 0.6667, 0.2457], ["C", 0.8333, 0.0, 0.2457], ["C", 0.6667, 0.1667, 0.2457], ["C", 0.8333, 0.5, 0.2457], ["C", 0.0, 0.8333, 0.2457], ["C", 0.0, 0.3333, 0.2457], ["H", 0.1667, 0.6667, 0.2702], ["H", 0.3333, 0.0, 0.2702], ["H", 0.1667, 0.1667, 0.2702], ["H", 0.3333, 0.5, 0.2702], ["H", 0.5, 0.8333, 0.2702], ["H", 0.5, 0.3333, 0.2702], ["H", 0.6667, 0.6667, 0.2702], ["H", 0.8333, 0.0, 0.2702], ["H", 0.6667, 0.1667, 0.2702], ["H", 0.8333, 0.5, 0.2702], ["H", 0.0, 0.8333, 0.2702], ["H", 0.0, 0.3333, 0.2702], ["Ga", 0.6457, 0.172, 0.7393], ["O", 0.6335, 0.991, 0.7272], ["O", 0.9738, 0.7237, 0.8403], ["O", 0.1679, 0.8248, 0.6677], ["O", 0.3246, 0.3276, 0.7206], ["Ga", 0.6653, 0.9982, 0.6846], ["Sc", 0.3386, 0.0052, 0.9359], ["O", 0.1898, 0.8265, 0.9611], ["O", 0.7632, 0.9354, 0.9004], ["O", 0.3033, 0.2946, 0.8356], ["O", 0.5159, 0.2974, 0.8805], ["O", 0.7411, 0.8382, 0.7894], ["Sc", 0.6197, 0.1889, 0.8707], ["O", 0.9398, 0.1385, 0.8415], ["O", 0.1529, 0.4934, 0.7289], ["Sc", 0.1564, 0.1698, 0.9377], ["Sc", 0.7426, 0.9968, 0.8171], ["O", 0.4952, 0.6759, 0.731], ["O", 0.7828, 0.4245, 0.8537], ["O", 0.5013, 0.0235, 0.9029], ["O", 0.6459, 0.8331, 0.9606], ["O", 0.476, 0.4615, 0.7801], ["Sc", 0.8475, 0.3677, 0.9337], ["Sc", 0.8577, 0.9721, 0.7539], ["O", 0.3184, 0.0646, 0.791], ["Sc", 0.139, 0.1781, 0.6965], ["O", 0.9875, 0.1488, 0.7261], ["O", 0.3465, 0.5694, 0.8277], ["O", 0.79, 0.5018, 0.9101], ["O", 0.3351, 0.6654, 0.6657], ["O", 0.6197, 0.2547, 0.776], ["Ga", 0.667, 0.4849, 0.8771], ["Sc", 0.8013, 0.7153, 0.8161], ["Sc", 0.8302, 0.4711, 0.6967], ["O", 0.4888, 0.1568, 0.7186], ["Sc", 0.1108, 0.1691, 0.8129], ["O", 0.6626, 0.3408, 0.6674], ["Sc", 0.9867, 0.8222, 0.6961], ["O", 0.7837, 0.2117, 0.8992], ["O", 0.3358, 0.6564, 0.962], ["Ga", 0.6885, 0.5364, 0.9413], ["O", 0.3014, 0.6588, 0.7768], ["Ga", 0.1778, 0.9871, 0.7612], ["O", 0.1758, 0.3355, 0.9621], ["O", 0.0334, 0.4423, 0.8407], ["Ga", 0.443, 0.4685, 0.8218], ["O", 0.834, 0.6769, 0.9632], ["O", 0.7697, 0.5328, 0.7924], ["Ga", 0.4957, 0.0898, 0.8039], ["Ga", 0.6238, 0.437, 0.7649], ["Ga", 0.4026, 0.7591, 0.8138], ["O", 0.5058, 0.0049, 0.962], ["Sc", 0.1697, 0.8822, 0.8229], ["O", 0.7992, 0.8553, 0.8471], ["Sc", 0.9806, 0.3023, 0.7504], ["O", 0.0432, 0.0253, 0.7785], ["O", 0.6151, 0.5748, 0.8445], ["O", 0.0023, 0.5083, 0.9635], ["O", 0.3293, 0.1576, 0.6677], ["O", 0.8185, 0.1779, 0.9602], ["Ga", 0.4594, 0.8181, 0.7469], ["O", 0.4525, 0.7362, 0.9046], ["Sc", 0.6394, 0.6719, 0.7006], ["Sc", 0.1679, 0.6428, 0.9355], ["Sc", 0.0315, 0.6066, 0.8668], ["O", 0.6605, 0.8324, 0.668], ["Sc", 0.9532, 0.9997, 0.8749], ["O", 0.0033, 0.65, 0.7169], ["Sc", 0.1125, 0.6509, 0.7558], ["O", 0.5441, 0.8559, 0.8449], ["O", 0.1917, 0.7625, 0.8977], ["O", 0.5055, 0.9258, 0.7862], ["Sc", 0.176, 0.6231, 0.6924], ["O", 0.6751, 0.1613, 0.8267], ["O", 0.5125, 0.5166, 0.962], ["O", 1.0, 0.4724, 0.7827], ["O", 0.1611, 0.3238, 0.6664], ["O", 0.1668, 0.992, 0.7193], ["O", 0.6782, 0.3597, 0.9615], ["O", 0.0715, 0.1958, 0.8968], ["Sc", 0.4833, 0.326, 0.6954], ["O", 0.012, 0.9935, 0.6675], ["Sc", 0.3116, 0.157, 0.8669], ["O", 0.8276, 0.6599, 0.6686], ["Sc", 0.3839, 0.848, 0.8761], ["O", 0.5002, 0.9926, 0.6666], ["O", 0.8178, 0.1525, 0.6672], ["Sc", 0.6263, 0.7585, 0.8763], ["O", 0.8381, 0.1305, 0.7786], ["O", 0.3051, 0.811, 0.7245], ["O", 0.6139, 0.6032, 0.9078], ["O", 0.5131, 0.5035, 0.6682], ["O", 0.6522, 0.4833, 0.723], ["Ga", 0.5002, 0.666, 0.9397], ["Sc", 0.8171, 0.3822, 0.811], ["O", 0.1172, 0.0216, 0.8444], ["Sc", 0.6727, 0.0148, 0.9304], ["O", 0.2426, 0.7473, 0.8369], ["Sc", 0.3372, 0.9831, 0.6961], ["O", 0.0353, 0.4745, 0.9042], ["O", 0.1032, 0.8035, 0.7792], ["O", 0.3269, 0.1575, 0.9625], ["O", 0.2308, 0.0657, 0.907], ["O", 0.1622, 0.345, 0.783], ["O", 0.8196, 0.3222, 0.727], ["Ga", 0.1609, 0.4895, 0.8076], ["O", 0.0078, 0.0125, 0.9614], ["Sc", 0.981, 0.2956, 0.8772], ["Sc", 0.3279, 0.4765, 0.7486], ["O", 0.8253, 0.8175, 0.7208], ["O", 0.9934, 0.4985, 0.6664], ["O", 0.3999, 0.039, 0.8462]]}, "definitions": "The barrier for holes is the channel's valence edge less the insulator's, and that for electrons is the insulator's conduction edge less the channel's. By our own rule, the glass's valence edge passes over one filled level for every 20 anions, which in oxides usually puts it 0.2 to 0.7 eV under the highest, and with nitrogen can put it further. Its conduction edge passes over up to as many empty levels that are spread over fewer than ten atoms.", "run_times": ["r²SCAN and HSE06 on the channel's crystal (8 atoms): 8 s on 16 vCPUs (Intel Xeon).", "melt, quench and vibrations of the glass with PET-MAD, 6 runs (110 atoms): 2,546 to 2,725 s each on 4 vCPUs (Intel Xeon).", "r²SCAN relaxation of the glass in the DFT code, 6 runs (110 atoms): 106 to 721 s each on 16 vCPUs (AMD EPYC, Intel Xeon).", "levels of the glass in the DFT code, once with HSE06 and twice with dielectric-dependent PBE0, 6 runs (110 atoms): 258 to 551 s each on 16 vCPUs (AMD EPYC, Intel Xeon).", "melt and quench of the insulator on the channel with PET-MAD, 10 runs (280 atoms): 1,276 to 1,896 s each on 16 vCPUs (AMD EPYC).", "r²SCAN relaxation of the stack in the DFT code, 10 runs (376 atoms): 144 to 460 s each on 16 vCPUs (Intel Xeon)."]}